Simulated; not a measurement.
{"formula": "K2Cr2HAsO10", "space_group": "P3_221", "property": "refractive index and optical absorption", "method": {"name": "r²SCAN by independent particles, moved to HSE06's gap, without excitons, local fields, phonons or spin–orbit coupling", "program": "dft", "known_error": "In our tests on 54 crystals with direct gaps over 1.2 eV, it missed the refractive index measured below the gap by 3% on average, while Abbe numbers were about a quarter too high, and absorption near the edge was often only half the measured."}, "notes": ["The chromate ion also absorbs light below this gap, by an excitation within the ion, so the gap is no edge of absorption. The onsets and the Abbe number are then too high, and the index too low.", "The onsets share the error of HSE06's gap. We have no test on chromates, and in our tests on 35 oxides of other early transition metals with wide gaps, HSE06 lay 1.0 eV above the measured edge of absorption on average.", "The remaining notes are on the crystal's structure and ground state.", "In a chromate or an alkali metal's vanadate, the gap in r²SCAN can be too wide, as four were by 15 to 23% in our tests."], "caution": "The crystal's structure or ground state is in some doubt; see the notes after the results.", "values": {"refractive_index_at_long_wavelengths": 1.81, "electronic_permittivity": 3.29, "refractive_index_at_589_nm": 1.86, "refractive_index_at_589_nm_by_polarisation": {"across c": 1.84, "along c": 1.91}, "birefringence_at_long_wavelengths": 0.061, "birefringence_at_589_nm": 0.065, "abbe_number": 23, "onset_of_direct_absorption_at_1_per_μm_eV": 4.41, "onset_above_band_gap_eV": 0.03, "onset_of_direct_absorption_at_10_per_μm_eV": 4.59, "direct_absorption_at_589_nm_per_μm": 0, "efficiency_of_an_ideal_solar_cell_0.5_μm_thick_by_direct_absorption_percent": 0.0}, "structure": {"cell": {"a": 7.653, "c": 14.347}, "sites": [["K", "3a", 0.4463, 0, "2/3"], ["K", "3b", 0.3578, 0, "1/6"], ["Cr", "6c", 0.0122, 0.4308, 0.5933], ["H", "3a", 0.062, 0, "2/3"], ["As", "3b", 0.8698, 0, "1/6"], ["O", "6c", 0.0482, 0.9591, 0.5853], ["O", "6c", 0.0958, 0.5895, 0.1513], ["O", "6c", 0.1407, 0.6109, 0.6647], ["O", "6c", 0.149, 0.3859, 0.0169], ["O", "6c", 0.1844, 0.3663, 0.5356]], "relaxed_in": "r²SCAN", "starting_structure": "a calculated one from the Materials Project"}, "ground_state": {"method": "r²SCAN", "program": "dft", "energy_above_hull_meV_per_atom": 13, "magnetic_order": "none"}, "notes_on_the_results": {"notes": ["Every transition is moved up by 1.27 eV, which makes the least direct gap 4.39 eV, as in HSE06. That is also its band gap.", "The transition across r²SCAN's least direct gap, at Γ, is weak: its Kane energy 2|p|²/m is 0.11 eV, as a mean over polarisations (0.04 across c and 0.25 along c). That is summed over the 3 transitions within about 0.03 eV of the lowest. The first transition at that point whose mean Kane energy is 1 eV or more lies 0.82 eV higher.", "The polarisations' onsets lie close together: their spread, from where one reaches 1 per μm to where all do, is 0.08 eV.", "Up to 11 eV, the mean ε₂, smoothed by 0.1 eV, has 7 peaks, of which the lowest in energy and the most prominent are 1.9 at 4.7 eV, 3.9 at 5.3 eV, 4.2 at 8.5 eV and 3.3 at 9.5 eV.", "The remaining notes are on the crystal's structure and ground state.", "Another structure of this formula, a measured one (COD 2014585) in space group P3_1, lies 5 meV per atom below the crystal."]}, "run_times": {"this_property": ["HSE06 single point with band energies (48 atoms, 9 k-points, bands at 5 k-points): 2.1 min on 16 vCPUs (AMD EPYC).", "r²SCAN single point with independent-particle optics (48 atoms, 36 k-points, 364 bands, k·p interpolation between the k-points): 69 s on 16 vCPUs (AMD EPYC).", "r²SCAN single point with independent-particle optics (48 atoms, 36 k-points, 1 k-point for the optics, 107 empty bands): 44 s on 16 vCPUs (AMD EPYC).", "Together these used 64 vCPU-minutes."]}}